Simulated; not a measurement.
{"material": "Fm-3m Au(111) on I4₁md NbAs(001)", "family": "joints between two conductors", "design": {"substrate": "NbAs", "film": "Au", "fit": 1}, "method": "One abrupt interface between two stoichiometric slabs in vacuum, at 0 K, with the film strained to the substrate. Indices are on the axes of each space group's standard setting. Each crystal was relaxed beforehand in r²SCAN+rVV10 in VASP. The learned potential PET-MAD ranked its faces and endings, and with D3 chose the arrangement, and but for magnetic metals and some other magnets set the film's thinning and inner displacements and each slab's far face, which DFT holds as they are. On earlier builds of our DFT code (PAW, 480 eV, dipole correction), r²SCAN+rVV10 first relaxed up to 6 Å on each side of the interface, and the same atoms of each slab alone, for up to three pairs of endings. The reported pair is the one that then had the highest work of separation less the cost of its two cuts, which is the potential's less what the bare slabs gain in DFT. The (001) of NbAs is cut with its metal outermost. Wherever its bare slab's outer plane isn't yet wholly of As, the method starts that slab again with its outer bilayer slid and turned over, so that each Nb lies over an atom of As in the next bilayer, and each As over one of Nb. The film is then joined to the substrate again. PET-MAD, with D3, tries 48 placings of the two relaxed slabs as rigid bodies, and r²SCAN+rVV10 relaxes the best. That cell ends 0.39 J/m² above the first, so the first is reported. In the reported joined cell, NbAs's outer plane is still wholly of Nb. The other bare slab is the search's own, and may not be its lowest.", "check_against_measurements": {"summary": "The works were compared with published values for 30 pairs. The 6 pairs of solid elements, whose values rest on estimated surface energies, were 0.27 J/m² off (root mean square), but the 24 of a metal on a carbide, nitride or boride, mostly measured as liquid drops and then raised by 28% (the median by which the solid metals' calculated surface energies exceed their liquids' measured surface tensions), were 1.3 J/m² too high on average, and their differences hardly beat predicting none (1.15 against 1.26 J/m²). The work functions of 41 faces, nearly all of elements, were 0.31 eV off, and 0.11 eV too low on average. Works between other compounds, and the distance, are unchecked. About a fifth of the library was added after this comparison: most of its magnets, ordered alloys and semimetals, every crystal of over 24 atoms, and those with Pr, Nd or a noble gas.", "properties": {"work of separation": {"bar": "missed, with an error in a change of 1.18 J/m², against a bar of 0.45 and 1.44 for predicting no change", "least_change_taken_as_resolved": "1.45 J/m²"}, "contact potential": {"bar": "missed, with an error in a change of 0.41 eV, against a bar of 0.30 and 0.82 for predicting no change", "least_change_taken_as_resolved": "0.45 eV"}}}, "warnings": ["Nothing tests how far the two crystals would react in time, or whether this interface could be grown. Other faces, endings or oxygen contents can give very different values."], "caution": "Some of these results are doubtful; see the notes after them.", "substrate": {"formula": "NbAs", "space_group": "I4_1md", "lattice_lengths_A": [3.454, 3.454, 11.718], "face": "(001)", "cells_in_the_ending": 1, "outer_planes_before_relaxing": "Nb, As at 1.0 Å, Nb at 2.9 Å", "on_the_relaxed_bare_face": "each element's outermost atom lies at a depth of 0.0 Å for As and 1.0 Å for Nb", "bare_work_function_eV": 4.45}, "film": {"formula": "Au", "space_group": "Fm-3m", "lattice_lengths_A": [4.112, 4.112, 4.112], "face": "(111)", "cells_in_the_ending": 1, "outer_planes_before_relaxing": "Au, Au at 2.4 Å", "note": "The lattice lengths are the unstrained crystal's, and the bare levels the strained film's.", "bare_work_function_eV": 5.31}, "fit": "5 cells of Au(111) on 3 of NbAs(001), with [1-21] along [1-10], in 35.8 Å² and 49 atoms; the film is strained by +0.8% and −3.0% in the plane and +1.6% along its normal", "values": {"work_of_separation_J_per_m2": 1.64, "shortest_distance_across_A": 2.73, "contact_potential_eV": 0.86}, "standard_errors": {}, "definitions": {"work_of_separation_J_per_m2": "The energy to part the interface into two relaxed slabs, with the film still strained.", "shortest_distance_across_A": "The shortest distance between an atom of the substrate and one of the film.", "contact_potential_eV": "The film's work function less the substrate's, on the bare faces that join."}, "search": ["the learned potential PET-MAD, with D3's dispersion, relaxed 32 placings, and has a work of separation of 3.58 J/m² for this one, against its own bare slabs", "NbAs ends, before relaxing and in one cell of its face, in Nb, As at 1.0 Å, Nb at 2.9 Å"], "other_endings": [], "bonding": "shortest distance across 2.73 Å (Au–Nb, the film's atom first); contacts within 1.17 times their covalent radii and 0.7 Å of both atoms' shortest: Au–Nb 27.9 per nm² at 2.73–3.37 Å", "structure": {"cell_A": [[3.454, 3.454, 0.0], [-6.907, 3.454, 0.0], [0.0, 0.0, 35.84]], "symbols": "As Nb As Nb As Nb As Nb As Nb As Nb As Nb As Nb As Nb As Nb As Nb As Nb Au Au Au Au Au Au Au Au Au Au Au Au Au Au Au Au Au Au Au Au Au Au Au Au Au", "substrate_atoms": 24, "positions_from_the_learned_potential_A": [[-1.73, 5.17, 7.05], [-3.45, 3.45, 7.98], [-3.45, 5.17, 9.97], [-1.73, 3.45, 10.95], [-3.45, 3.45, 12.9], [-1.72, 5.18, 13.87], [-5.12, 3.49, 15.79], [-3.45, 1.73, 16.71], [-5.18, 5.17, 7.05], [-3.45, 6.9, 7.98], [0.0, 1.72, 9.97], [-5.18, 3.45, 10.95], [-3.45, 6.9, 12.9], [-5.18, 5.18, 13.85], [1.65, 3.41, 15.79], [-3.42, 5.26, 16.67], [-1.73, 1.72, 7.05], [0.0, 3.45, 7.98], [0.0, 5.17, 9.97], [1.73, 3.45, 10.95], [-0.01, 3.45, 12.9], [-1.74, 1.72, 13.87], [-1.73, 3.45, 15.81], [-0.05, 1.64, 16.69], [-5.71, 4.64, 28.79], [-6.87, 3.48, 26.31], [-0.42, 1.64, 23.9], [-5.73, 4.61, 21.45], [-3.43, 6.89, 18.99], [-0.88, 3.26, 28.79], [-2.03, 2.1, 26.31], [-2.5, 3.71, 23.9], [-0.9, 3.23, 21.48], [-1.98, 2.08, 19.01], [1.89, 3.95, 28.79], [0.73, 2.79, 26.31], [0.27, 4.4, 23.9], [1.87, 3.92, 21.48], [0.76, 2.84, 19.0], [-2.95, 5.33, 28.79], [-4.1, 4.17, 26.31], [-4.57, 5.78, 23.9], [-2.98, 5.3, 21.46], [-4.16, 4.02, 18.99], [-3.64, 2.57, 28.79], [-1.34, 4.86, 26.31], [-5.26, 3.02, 23.9], [-3.66, 2.53, 21.47], [-1.45, 4.79, 19.01]], "relaxed_positions_A": [[-1.73, 5.17, 7.05], [-3.45, 3.45, 7.98], [-3.45, 5.17, 9.97], [-1.73, 3.45, 10.95], [-3.45, 3.45, 12.9], [-1.72, 5.18, 13.87], [-5.14, 3.48, 15.84], [-3.46, 1.72, 16.76], [-5.18, 5.17, 7.05], [-3.45, 6.9, 7.98], [0.0, 1.72, 9.97], [-5.18, 3.45, 10.95], [-3.45, 6.9, 12.91], [-5.18, 5.17, 13.86], [1.66, 3.4, 15.84], [-3.4, 5.23, 16.79], [-1.73, 1.72, 7.05], [0.0, 3.45, 7.98], [0.0, 5.17, 9.97], [1.73, 3.45, 10.95], [-0.01, 3.44, 12.9], [-1.74, 1.71, 13.87], [-1.73, 3.45, 15.84], [-0.09, 1.65, 16.79], [-5.64, 4.7, 28.81], [-6.8, 3.54, 26.33], [-0.36, 1.69, 23.92], [-5.67, 4.64, 21.51], [-3.43, 6.9, 19.09], [-0.81, 3.32, 28.81], [-1.96, 2.16, 26.33], [-2.43, 3.77, 23.92], [-0.85, 3.26, 21.53], [-1.96, 2.11, 19.07], [1.96, 4.01, 28.81], [0.8, 2.85, 26.33], [0.34, 4.46, 23.92], [1.94, 3.96, 21.54], [0.78, 2.87, 19.09], [-2.88, 5.39, 28.81], [-4.04, 4.23, 26.33], [-4.5, 5.84, 23.92], [-2.93, 5.32, 21.53], [-4.19, 4.02, 19.1], [-3.57, 2.62, 28.81], [-1.27, 4.92, 26.33], [-5.19, 3.08, 23.92], [-3.61, 2.53, 21.52], [-1.46, 4.79, 19.08]], "largest_force_eV_per_A": 0.04}, "notes_on_the_results": {"warnings": ["Alone, the slab of NbAs has rearranged, moving an atom of Nb by 2.1 Å. Its bare levels are that slab's, and the work is measured against it.", "The new slab is one more start, and not a search of the face's reconstructions, and the second joined cell is one more placing. A lower joined cell would have a higher work, and could have another line-up and dipole. The comparison with measurements had each search's own bare slabs and joined cell, so it doesn't test a work that is found this way."]}, "run_times": ["structure search with the learned potential PET-MAD and D3 (49 atoms): 62 s on 16 vCPUs (Intel Xeon).", "r²SCAN+rVV10 relaxation of a slab in our DFT code, 3 runs (24 to 49 atoms): 71 to 241 s each on 16 vCPUs (Intel Xeon).", "r²SCAN+rVV10 single point of a slab in our DFT code, 3 runs (24 to 49 atoms): 26 to 113 s each on 16 vCPUs (AMD EPYC, Intel Xeon).", "r²SCAN+rVV10 single point of a slab in our DFT code, 5 runs (24 to 49 atoms): 21 to 277 s each on 8 vCPUs (AMD EPYC, Intel Xeon).", "r²SCAN+rVV10 relaxation of a slab in our DFT code, 2 runs (24 to 49 atoms): 90 to 224 s each on 8 vCPUs (Intel Xeon).", "search of a film's placings with the learned potential PET-MAD and D3 (49 atoms): 30 s on 16 vCPUs (Intel Xeon)."]}